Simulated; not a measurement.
{"material": "AuCu₃ on ZnSe(001)", "family": "metallic compounds on III–V and II–VI semiconductors", "design": {"semiconductor": "ZnSe", "face": "(001)", "contact": "AuCu3"}, "name": "AuCu₃ on ZnSe(001)", "semiconductor": "ZnSe", "semiconductor_face": "(001)", "contact": "AuCu3", "contact_structure": "relaxed from COD 9013496", "contact_space_group": "Pm-3m", "spin": "none, so any magnetic order is left out", "terminating_element": null, "segregated_element": null, "method": "Periodic cells of alternating semiconductor and contact, each with two interfaces and its own orientation of the contact, which takes the strain. The learned potential PET-MAD chose each cell's endings and arrangement. Our DFT code then relaxed all but the semiconductor's middle in r²SCAN (PAW, 480 eV). A barrier joins r²SCAN's Fermi level to the bulk's HSE06 band edges through the electrostatic potential in that middle, with spin–orbit coupling in the valence edge. It and the interface energy are means of the cell's two interfaces. The interface energy is against the bulk semiconductor and the strained contact, whose strain energy is the learned potential's, at the chemical potentials given, and against the pure element for any added atoms. A relaxation has settled once its forces are under 0.12 eV/Å and the next step promises under 0.03 eV, or once they are under 0.35 eV/Å and two steps have gained under 0.03 eV.", "check_against_measurements": {"summary": "This method failed its comparison with measurements on such contacts. Against 47 published barriers of cleanly laid contacts on III–V crystals, nearly all pure metals and two on an antimony-covered face, it was 0.30 eV off (root mean square), and 0.19 eV too low on average. The difference between two contacts on one crystal was 0.22 eV off, which is worse than the 0.17 eV of predicting none, though the difference between two semiconductors under one metal did beat that. These compounds, the ordered alloys and interface energies are unchecked. So these values are this method's, and aren't known to be a real contact's.", "properties": {}}, "notes": ["every interface is clean and at 0 K; the search lets the outer 3 to 4 Å of each crystal mix, which for a reactive metal can take up most or all of the contact, as that may be only 11 Å thick", "the search is short and can miss the lowest arrangement, and the barriers have no image lowering or band bending", "the k-mesh is shifted to leave out the zone's centre, so states at a band's very edge aren't sampled; a negative barrier means that the Fermi level lies in the band, and its size is rough", "VASP supplied the band edges' small steps from the k-mesh to the true extrema, and the spin–orbit shift", "the comparison with measurements above has no II–VI crystal; in a separate one, electron barriers on ZnS, ZnTe and CdTe were nearly 0.4 eV too low"], "caution": "Some of these results are doubtful; see the notes after them.", "electron_barrier_eV": 1.13, "hole_barrier_eV": 1.16, "hse06_band_gap_eV": 2.29, "interface_energy_J_per_m2": 1.05, "values_are": "means over the cells", "cells_without_a_result": 0, "barrier_standard_error_eV": 0.1, "barrier_standard_error_is": "from the 0.14 eV by which such a contact's cells usually scatter", "chemical_potentials_against_the_elements_eV": {"Zn": -0.85, "Se": -0.85, "Au": -0.08, "Cu": -0.03}, "cells": [{"contact_face": "(110)", "contact_strains_percent": [1.8, -4.0], "area_angstrom2": 96.3, "formula": "Au25Cu72Se54Zn48", "electron_barrier_eV": 1.11, "hole_barrier_eV": 1.18, "interface_energy_J_per_m2": 1.13, "rough_electron_barriers_at_the_semiconductors_upper_and_lower_faces_from_the_field_in_its_middle_eV": [1.02, 1.19], "k_mesh": [4, 4, 1], "largest_force_eV_per_angstrom": 0.032, "relaxation_settled": true, "thickest_mixed_layer_angstrom": 0.0, "contact_atoms": 97, "contact_atoms_over_3.6_angstrom_from_the_semiconductors": 69, "structure_from_the_learned_potential": {"lattice_angstrom": [[4.007, 8.015, 0.0], [-8.015, 8.015, 0.0], [3.997, -4.033, 38.167]], "species": ["Au", "Au", "Cu", "Cu", "Cu", "Cu", "Cu", "Au", "Au", "Au", "Cu", "Cu", "Cu", "Cu", "Cu", "Cu", "Cu", "Cu", "Cu", "Cu", "Cu", "Cu", "Au", "Au", "Cu", "Cu", "Au", "Au", "Au", "Cu", "Cu", "Se", "Se", "Se", "Se", "Se", "Se", "Zn", "Zn", "Zn", "Zn", "Zn", "Zn", "Se", "Se", "Se", "Se", "Se", "Se", "Zn", "Zn", "Zn", "Zn", "Zn", "Zn", "Se", "Se", "Se", "Se", "Se", "Se", "Zn", "Zn", "Zn", "Zn", "Zn", "Zn", "Se", "Se", "Se", "Se", "Se", "Se", "Zn", "Zn", "Zn", "Zn", "Zn", "Zn", "Se", "Se", "Se", "Se", "Se", "Se", "Zn", "Zn", "Zn", "Zn", "Zn", "Zn", "Se", "Se", "Se", "Se", "Se", "Se", "Zn", "Zn", "Zn", "Zn", "Zn", "Zn", "Se", "Se", "Se", "Se", "Se", "Se", "Zn", "Zn", "Zn", "Zn", "Zn", "Zn", "Se", "Se", "Se", "Se", "Se", "Se", "Zn", "Zn", "Zn", "Zn", "Zn", "Zn", "Se", "Se", "Se", "Se", "Se", "Se", "Cu", "Cu", "Cu", "Cu", "Cu", "Cu", "Cu", "Au", "Cu", "Cu", "Cu", "Au", "Au", "Au", "Au", "Cu", "Cu", "Cu", "Cu", "Cu", "Cu", "Cu", "Cu", "Cu", "Cu", "Cu", "Cu", "Cu", "Cu", "Cu", "Cu", "Au", "Au", "Au", "Au", "Au", "Cu", "Cu", "Cu", "Cu", "Cu", "Cu", "Cu", "Cu", "Cu", "Cu", "Cu", "Cu", "Cu", "Cu", "Cu", "Au", "Au", "Au", "Au", "Au", "Cu", "Cu", "Cu", "Cu", "Cu", "Cu", "Cu", "Cu", "Cu", "Cu"], "cartesian_positions_angstrom": [[-2.799, 13.624, -16.21], [-1.196, 2.396, -16.208], [-2.414, 4.809, -16.153], [-8.008, 8.009, -16.163], [-1.581, 11.208, -16.151], [0.808, 6.388, -16.155], [-4.803, 9.63, -16.156], [-3.605, 7.228, -16.148], [-0.386, 8.792, -16.147], [-6.003, 12.016, -16.043], [-7.015, 9.925, -14.887], [3.02, 6.094, -14.884], [-4.614, 5.189, -14.871], [-5.854, 7.631, -14.878], [0.619, 10.828, -14.866], [1.863, 8.386, -14.872], [-0.27, 4.419, -14.835], [-3.722, 11.601, -14.833], [-1.436, 6.806, -14.807], [-2.556, 9.214, -14.804], [-1.173, 2.381, -13.574], [-2.817, 13.636, -13.575], [-4.811, 9.596, -13.564], [0.817, 6.423, -13.56], [-3.71, 7.181, -13.492], [-0.288, 8.834, -13.492], [-2.442, 4.77, -13.439], [-1.548, 11.254, -13.432], [-8.0, 8.009, -13.365], [-3.904, 11.874, -12.204], [-0.091, 4.147, -12.202], [-0.081, 10.032, -11.45], [-3.922, 5.986, -11.45], [-3.939, 14.078, -11.4], [-0.064, 1.947, -11.399], [-4.049, 9.814, -11.155], [0.048, 6.209, -11.152], [1.919, 10.038, -10.006], [-5.923, 5.993, -10.008], [-2.078, 6.065, -9.904], [-1.924, 9.963, -9.903], [2.07, 6.01, -9.866], [-6.072, 10.018, -9.869], [-2.017, 4.007, -8.54], [-1.988, 12.021, -8.541], [2.027, 8.057, -8.509], [-6.027, 7.972, -8.509], [-6.009, 12.02, -8.478], [-2.001, 8.013, -8.433], [-4.005, 4.007, -7.1], [-3.976, 12.016, -7.094], [-0.027, 4.013, -7.094], [0.029, 8.009, -7.073], [-4.03, 8.019, -7.072], [-8.011, 8.015, -7.076], [0.002, 2.01, -5.668], [0.0, 6.005, -5.662], [0.003, 10.023, -5.667], [-4.011, 6.004, -5.667], [-4.008, 10.023, -5.662], [-4.009, 14.02, -5.669], [-6.011, 6.011, -4.25], [-6.011, 10.018, -4.25], [2.004, 6.011, -4.25], [-2.004, 2.004, -4.25], [-2.004, 6.011, -4.25], [-2.004, 10.018, -4.25], [-6.011, 8.014, -2.834], [-6.011, 12.022, -2.834], [2.004, 8.014, -2.834], [-2.004, 4.007, -2.834], [-2.004, 8.014, -2.834], [-2.004, 12.022, -2.834], [-4.007, 4.007, -1.417], [-4.007, 8.014, -1.417], [-4.007, 12.022, -1.417], [-8.014, 8.014, -1.417], [0.0, 4.007, -1.417], [0.0, 8.014, -1.417], [-4.007, 6.011, 0.0], [-4.007, 10.018, 0.0], [-4.007, 14.025, 0.0], [0.0, 2.004, 0.0], [0.0, 6.011, 0.0], [0.0, 10.018, 0.0], [-2.004, 2.004, 1.417], [-2.004, 6.011, 1.417], [-2.004, 10.018, 1.417], [-6.011, 6.011, 1.417], [-6.011, 10.018, 1.417], [2.004, 6.011, 1.417], [-2.004, 4.007, 2.834], [-2.004, 8.014, 2.834], [-2.004, 12.022, 2.834], [-6.011, 8.014, 2.834], [-6.011, 12.022, 2.834], [2.004, 8.014, 2.834], [-8.014, 8.014, 4.25], [0.0, 4.007, 4.25], [0.0, 8.014, 4.25], [-4.007, 4.007, 4.25], [-4.007, 8.014, 4.25], [-4.007, 12.022, 4.25], [-0.031, 2.001, 5.666], [0.028, 6.016, 5.674], [-0.011, 10.007, 5.674], [-4.002, 6.021, 5.675], [-4.04, 10.012, 5.674], [-3.979, 14.028, 5.666], [-1.983, 6.018, 7.069], [-2.029, 10.01, 7.069], [-6.054, 10.009, 7.083], [2.044, 6.016, 7.082], [1.986, 9.996, 7.098], [-5.998, 6.034, 7.102], [-2.031, 4.009, 8.477], [-6.008, 12.019, 8.478], [-1.981, 12.019, 8.479], [-2.012, 8.014, 8.511], [2.077, 7.996, 8.553], [-6.099, 8.033, 8.561], [-0.014, 4.023, 9.852], [-3.992, 12.003, 9.863], [0.035, 8.007, 9.875], [-4.057, 8.026, 9.885], [-4.01, 4.004, 9.943], [3.995, 8.013, 10.148], [-0.366, 6.023, 11.232], [-3.636, 10.002, 11.241], [0.539, 9.998, 11.3], [-4.56, 6.03, 11.298], [-4.3, 13.864, 11.463], [0.26, 2.164, 11.465], [-2.564, 5.907, 12.425], [-5.571, 10.726, 12.485], [1.537, 5.254, 12.5], [-1.424, 10.025, 12.487], [-1.664, 3.064, 12.705], [-2.384, 13.114, 12.765], [-4.768, 6.584, 13.819], [-0.009, 12.01, 13.86], [0.877, 9.463, 13.838], [0.512, 3.182, 13.909], [-4.55, 12.773, 13.914], [-6.363, 8.694, 13.965], [2.352, 7.278, 13.967], [-3.34, 10.433, 13.977], [-0.698, 5.527, 13.984], [-2.058, 7.962, 14.014], [-3.388, 14.736, 15.177], [-2.199, 12.423, 15.199], [-1.823, 3.533, 15.204], [-0.615, 1.212, 15.204], [-1.101, 10.018, 15.24], [-5.47, 10.788, 15.31], [-2.904, 5.923, 15.291], [1.44, 5.184, 15.308], [0.171, 7.55, 15.314], [-4.206, 8.446, 15.359], [-0.781, 5.568, 16.636], [-3.218, 10.412, 16.629], [2.446, 7.203, 16.604], [-0.017, 11.982, 16.58], [-6.473, 8.758, 16.608], [-2.004, 7.986, 16.665], [-4.38, 12.803, 16.624], [1.168, 9.589, 16.556], [-5.186, 6.374, 16.552], [0.361, 3.167, 16.627], [-4.224, 8.379, 17.974], [-3.012, 5.967, 17.966], [1.418, 5.174, 17.962], [-5.43, 10.79, 17.958], [-1.005, 10.002, 17.961], [0.212, 7.586, 17.971], [-3.384, 14.791, 17.956], [-2.18, 12.4, 17.945], [-1.841, 3.573, 17.939], [-0.633, 1.176, 17.959], [-2.007, 7.982, 19.341], [-4.414, 12.785, 19.317], [1.185, 9.58, 19.278], [-5.204, 6.385, 19.28], [0.397, 3.18, 19.316], [-3.214, 10.391, 19.309], [2.405, 7.184, 19.31], [-0.004, 11.99, 19.323], [-6.418, 8.782, 19.311], [-0.798, 5.576, 19.31], [-5.421, 10.786, 20.652], [-4.192, 8.389, 20.666], [0.179, 7.578, 20.666], [1.409, 5.182, 20.654], [-2.219, 12.399, 20.62], [-1.019, 9.958, 20.648], [-0.6, 1.187, 20.636], [-3.416, 14.782, 20.639], [-2.997, 6.008, 20.646], [-1.795, 3.568, 20.619]]}, "structure_relaxed_in_r2scan": {"lattice_angstrom": [[4.007, 8.015, 0.0], [-8.015, 8.015, 0.0], [3.998, -4.035, 38.172]], "species": ["Au", "Au", "Cu", "Cu", "Cu", "Cu", "Cu", "Au", "Au", "Au", "Cu", "Cu", "Cu", "Cu", "Cu", "Cu", "Cu", "Cu", "Cu", "Cu", "Cu", "Cu", "Au", "Au", "Cu", "Cu", "Au", "Au", "Au", "Cu", "Cu", "Se", "Se", "Se", "Se", "Se", "Se", "Zn", "Zn", "Zn", "Zn", "Zn", "Zn", "Se", "Se", "Se", "Se", "Se", "Se", "Zn", "Zn", "Zn", "Zn", "Zn", "Zn", "Se", "Se", "Se", "Se", "Se", "Se", "Zn", "Zn", "Zn", "Zn", "Zn", "Zn", "Se", "Se", "Se", "Se", "Se", "Se", "Zn", "Zn", "Zn", "Zn", "Zn", "Zn", "Se", "Se", "Se", "Se", "Se", "Se", "Zn", "Zn", "Zn", "Zn", "Zn", "Zn", "Se", "Se", "Se", "Se", "Se", "Se", "Zn", "Zn", "Zn", "Zn", "Zn", "Zn", "Se", "Se", "Se", "Se", "Se", "Se", "Zn", "Zn", "Zn", "Zn", "Zn", "Zn", "Se", "Se", "Se", "Se", "Se", "Se", "Zn", "Zn", "Zn", "Zn", "Zn", "Zn", "Se", "Se", "Se", "Se", "Se", "Se", "Cu", "Cu", "Cu", "Cu", "Cu", "Cu", "Cu", "Au", "Cu", "Cu", "Cu", "Au", "Au", "Au", "Au", "Cu", "Cu", "Cu", "Cu", "Cu", "Cu", "Cu", "Cu", "Cu", "Cu", "Cu", "Cu", "Cu", "Cu", "Cu", "Cu", "Au", "Au", "Au", "Au", "Au", "Cu", "Cu", "Cu", "Cu", "Cu", "Cu", "Cu", "Cu", "Cu", "Cu", "Cu", "Cu", "Cu", "Cu", "Cu", "Au", "Au", "Au", "Au", "Au", "Cu", "Cu", "Cu", "Cu", "Cu", "Cu", "Cu", "Cu", "Cu", "Cu"], "cartesian_positions_angstrom": [[-2.813, 13.627, -16.213], [-1.184, 2.391, -16.213], [-2.42, 4.806, -16.151], [-8.009, 8.01, -16.159], [-1.577, 11.212, -16.15], [0.795, 6.388, -16.155], [-4.792, 9.629, -16.156], [-3.604, 7.227, -16.15], [-0.393, 8.791, -16.149], [-6.005, 12.016, -16.054], [-7.005, 9.94, -14.882], [3.009, 6.079, -14.882], [-4.628, 5.196, -14.876], [-5.845, 7.625, -14.861], [0.631, 10.82, -14.876], [1.848, 8.393, -14.86], [-0.261, 4.408, -14.824], [-3.735, 11.61, -14.824], [-1.433, 6.805, -14.803], [-2.564, 9.212, -14.802], [-1.187, 2.373, -13.581], [-2.81, 13.646, -13.581], [-4.826, 9.6, -13.558], [0.83, 6.418, -13.557], [-3.698, 7.182, -13.501], [-0.301, 8.834, -13.5], [-2.45, 4.768, -13.438], [-1.549, 11.248, -13.438], [-8.008, 8.01, -13.385], [-3.869, 11.851, -12.218], [-0.129, 4.168, -12.218], [-0.127, 10.03, -11.454], [-3.876, 5.987, -11.456], [-3.906, 14.055, -11.4], [-0.097, 1.964, -11.399], [-4.101, 9.813, -11.14], [0.097, 6.207, -11.14], [1.889, 10.038, -10.01], [-5.893, 5.985, -10.011], [-2.045, 6.06, -9.906], [-1.959, 9.963, -9.906], [2.108, 6.006, -9.852], [-6.112, 10.018, -9.851], [-2.02, 4.004, -8.536], [-1.984, 12.02, -8.536], [2.025, 8.059, -8.505], [-6.029, 7.964, -8.505], [-6.01, 12.019, -8.464], [-2.002, 8.012, -8.434], [-4.006, 4.006, -7.098], [-3.971, 12.013, -7.091], [-0.033, 4.013, -7.091], [0.027, 8.01, -7.072], [-4.031, 8.016, -7.072], [-8.013, 8.013, -7.071], [0.003, 2.009, -5.666], [-0.001, 6.006, -5.662], [0.005, 10.023, -5.665], [-4.012, 6.004, -5.664], [-4.006, 10.02, -5.661], [-4.01, 14.018, -5.666], [-6.011, 6.011, -4.25], [-6.011, 10.018, -4.25], [2.004, 6.011, -4.25], [-2.004, 2.004, -4.25], [-2.004, 6.011, -4.25], [-2.004, 10.018, -4.25], [-6.011, 8.014, -2.834], [-6.011, 12.022, -2.834], [2.004, 8.014, -2.834], [-2.004, 4.007, -2.834], [-2.004, 8.014, -2.834], [-2.004, 12.022, -2.834], [-4.007, 4.007, -1.417], [-4.007, 8.014, -1.417], [-4.007, 12.022, -1.417], [-8.014, 8.014, -1.417], [0.0, 4.007, -1.417], [0.0, 8.014, -1.417], [-4.007, 6.011, 0.0], [-4.007, 10.018, 0.0], [-4.007, 14.025, 0.0], [0.0, 2.004, 0.0], [0.0, 6.011, 0.0], [0.0, 10.018, 0.0], [-2.004, 2.004, 1.417], [-2.004, 6.011, 1.417], [-2.004, 10.018, 1.417], [-6.011, 6.011, 1.417], [-6.011, 10.018, 1.417], [2.004, 6.011, 1.417], [-2.004, 4.007, 2.834], [-2.004, 8.014, 2.834], [-2.004, 12.022, 2.834], [-6.011, 8.014, 2.834], [-6.011, 12.022, 2.834], [2.004, 8.014, 2.834], [-8.014, 8.014, 4.25], [0.0, 4.007, 4.25], [0.0, 8.014, 4.25], [-4.007, 4.007, 4.25], [-4.007, 8.014, 4.25], [-4.007, 12.022, 4.25], [-0.031, 2.002, 5.66], [0.027, 6.016, 5.669], [-0.014, 10.009, 5.67], [-3.998, 6.02, 5.67], [-4.038, 10.013, 5.669], [-3.979, 14.027, 5.661], [-1.981, 6.017, 7.069], [-2.031, 10.012, 7.069], [-6.054, 10.009, 7.077], [2.044, 6.018, 7.076], [1.983, 9.992, 7.096], [-5.994, 6.039, 7.099], [-2.029, 4.004, 8.468], [-6.009, 12.021, 8.466], [-1.983, 12.025, 8.47], [-2.011, 8.015, 8.498], [2.076, 7.992, 8.541], [-6.095, 8.038, 8.546], [-0.009, 4.017, 9.856], [-3.997, 12.011, 9.867], [0.034, 8.0, 9.876], [-4.054, 8.036, 9.884], [-4.011, 4.003, 9.942], [3.998, 8.015, 10.146], [-0.388, 6.017, 11.227], [-3.612, 10.011, 11.236], [0.561, 9.989, 11.281], [-4.576, 6.043, 11.277], [-4.308, 13.87, 11.469], [0.276, 2.161, 11.47], [-2.615, 5.884, 12.47], [-5.544, 10.742, 12.503], [1.514, 5.24, 12.511], [-1.358, 10.038, 12.542], [-1.671, 3.104, 12.701], [-2.369, 13.075, 12.761], [-4.777, 6.601, 13.808], [-0.014, 12.011, 13.862], [0.903, 9.456, 13.844], [0.51, 3.192, 13.915], [-4.541, 12.762, 13.918], [-6.386, 8.704, 13.971], [2.375, 7.262, 13.973], [-3.323, 10.427, 13.976], [-0.711, 5.526, 13.99], [-2.06, 7.96, 14.01], [-3.37, 14.722, 15.178], [-2.201, 12.426, 15.196], [-1.824, 3.523, 15.198], [-0.634, 1.224, 15.205], [-1.088, 10.013, 15.24], [-5.466, 10.793, 15.302], [-2.917, 5.925, 15.29], [1.44, 5.175, 15.301], [0.18, 7.55, 15.31], [-4.214, 8.446, 15.358], [-0.775, 5.569, 16.657], [-3.222, 10.409, 16.65], [2.45, 7.196, 16.618], [-0.016, 11.982, 16.611], [-6.475, 8.764, 16.621], [-2.004, 7.983, 16.656], [-4.38, 12.806, 16.633], [1.165, 9.591, 16.576], [-5.187, 6.368, 16.568], [0.36, 3.16, 16.636], [-4.221, 8.385, 17.973], [-3.01, 5.962, 17.959], [1.413, 5.18, 17.955], [-5.424, 10.78, 17.95], [-1.009, 10.001, 17.958], [0.208, 7.578, 17.971], [-3.389, 14.793, 17.962], [-2.184, 12.393, 17.95], [-1.838, 3.578, 17.943], [-0.63, 1.172, 17.968], [-2.009, 7.981, 19.327], [-4.42, 12.782, 19.322], [1.19, 9.582, 19.29], [-5.205, 6.384, 19.29], [0.404, 3.182, 19.322], [-3.216, 10.393, 19.317], [2.397, 7.187, 19.318], [-0.006, 11.988, 19.332], [-6.413, 8.776, 19.317], [-0.8, 5.571, 19.318], [-5.417, 10.775, 20.653], [-4.19, 8.386, 20.66], [0.174, 7.578, 20.66], [1.401, 5.187, 20.654], [-2.219, 12.394, 20.627], [-1.022, 9.961, 20.64], [-0.595, 1.183, 20.641], [-3.42, 14.78, 20.638], [-2.995, 6.002, 20.64], [-1.798, 3.57, 20.626]]}}, {"contact_face": "(100)", "contact_strains_percent": [-4.0, -4.0], "area_angstrom2": 64.2, "formula": "Au20Cu56Se36Zn32", "electron_barrier_eV": 1.15, "hole_barrier_eV": 1.14, "interface_energy_J_per_m2": 0.98, "rough_electron_barriers_at_the_semiconductors_upper_and_lower_faces_from_the_field_in_its_middle_eV": [1.24, 1.07], "k_mesh": [4, 4, 1], "largest_force_eV_per_angstrom": 0.026, "relaxation_settled": true, "thickest_mixed_layer_angstrom": 0.0, "contact_atoms": 76, "contact_atoms_over_3.6_angstrom_from_the_semiconductors": 55, "structure_from_the_learned_potential": {"lattice_angstrom": [[8.015, 0.0, 0.0], [0.0, 8.015, 0.0], [2.704, 2.475, 40.145]], "species": ["Cu", "Cu", "Cu", "Cu", "Au", "Au", "Cu", "Au", "Au", "Au", "Cu", "Cu", "Cu", "Cu", "Cu", "Se", "Se", "Se", "Se", "Zn", "Zn", "Zn", "Zn", "Se", "Se", "Se", "Se", "Zn", "Zn", "Zn", "Zn", "Se", "Se", "Se", "Se", "Zn", "Zn", "Zn", "Zn", "Se", "Se", "Se", "Se", "Zn", "Zn", "Zn", "Zn", "Se", "Se", "Se", "Se", "Zn", "Zn", "Zn", "Zn", "Se", "Se", "Se", "Se", "Zn", "Zn", "Zn", "Zn", "Se", "Se", "Se", "Se", "Zn", "Zn", "Zn", "Zn", "Se", "Se", "Se", "Se", "Zn", "Zn", "Zn", "Zn", "Se", "Se", "Se", "Se", "Cu", "Cu", "Au", "Au", "Au", "Au", "Cu", "Au", "Cu", "Cu", "Cu", "Cu", "Cu", "Cu", "Cu", "Cu", "Cu", "Cu", "Cu", "Cu", "Cu", "Cu", "Au", "Cu", "Au", "Cu", "Au", "Cu", "Au", "Cu", "Au", "Cu", "Cu", "Cu", "Cu", "Cu", "Cu", "Cu", "Cu", "Cu", "Cu", "Cu", "Au", "Cu", "Au", "Cu", "Au", "Cu", "Au", "Cu", "Au", "Cu", "Cu", "Cu", "Cu", "Cu", "Cu", "Cu", "Cu", "Cu", "Cu"], "cartesian_positions_angstrom": [[3.28, 3.492, -14.75], [4.849, 0.291, -14.677], [6.463, 5.072, -14.712], [1.656, 6.755, -14.576], [7.221, 7.508, -14.586], [0.918, 4.333, -14.579], [0.054, 1.921, -14.395], [4.035, 5.898, -14.481], [5.669, 2.688, -14.441], [2.448, 1.127, -14.424], [5.891, 6.341, -12.658], [0.734, 0.031, -12.59], [7.281, 3.968, -12.608], [4.486, 4.032, -12.565], [3.617, 7.822, -12.532], [4.02, 1.948, -11.435], [0.012, 2.009, -11.435], [0.008, 6.005, -11.415], [3.972, 5.912, -11.166], [2.022, 2.081, -10.03], [6.016, 1.932, -10.007], [6.076, 6.028, -9.828], [1.9, 6.016, -9.772], [6.035, 3.954, -8.537], [1.988, 0.073, -8.528], [6.023, 0.016, -8.475], [1.995, 3.985, -8.476], [4.04, 4.008, -7.099], [3.994, 8.019, -7.092], [7.997, 3.99, -7.072], [0.012, 0.013, -7.07], [4.007, 6.011, -5.679], [4.006, 2.008, -5.671], [0.0, 6.008, -5.673], [0.0, 2.002, -5.648], [6.011, 2.004, -4.25], [6.011, 6.011, -4.25], [2.004, 2.004, -4.25], [2.004, 6.011, -4.25], [6.011, 4.007, -2.834], [6.011, 8.014, -2.834], [2.004, 4.007, -2.834], [2.004, 8.014, -2.834], [0.0, 8.014, -1.417], [0.0, 4.007, -1.417], [4.007, 8.014, -1.417], [4.007, 4.007, -1.417], [0.0, 2.004, 0.0], [0.0, 6.011, 0.0], [4.007, 2.004, 0.0], [4.007, 6.011, 0.0], [2.004, 6.011, 1.417], [2.004, 2.004, 1.417], [6.011, 6.011, 1.417], [6.011, 2.004, 1.417], [2.004, 8.014, 2.834], [2.004, 4.007, 2.834], [6.011, 8.014, 2.834], [6.011, 4.007, 2.834], [4.007, 4.007, 4.25], [4.007, 8.014, 4.25], [0.0, 4.007, 4.25], [0.0, 0.0, 4.25], [4.014, 6.013, 5.67], [4.013, 2.004, 5.664], [-0.013, 6.007, 5.669], [-0.013, 2.003, 5.662], [1.999, 2.001, 7.06], [2.0, 6.007, 7.067], [6.009, 2.003, 7.1], [6.008, 6.008, 7.111], [1.988, 0.001, 8.47], [2.003, 3.999, 8.471], [6.016, 0.005, 8.533], [5.998, 3.997, 8.538], [3.982, 7.943, 9.903], [0.019, 4.075, 9.916], [3.974, 3.91, 9.942], [0.019, 0.087, 9.943], [3.845, 5.938, 11.31], [0.146, 6.081, 11.332], [3.772, 1.896, 11.37], [0.198, 2.096, 11.377], [5.989, 1.995, 11.921], [5.996, 5.984, 12.243], [1.961, 1.968, 13.728], [3.862, 6.778, 13.808], [5.223, 3.887, 13.821], [6.722, 0.072, 13.823], [4.455, 1.335, 13.818], [0.071, 5.171, 13.82], [7.487, 2.614, 13.84], [1.283, 7.458, 13.911], [2.648, 4.488, 13.944], [2.83, 0.374, 15.679], [0.379, 1.102, 15.695], [3.549, 2.833, 15.694], [1.094, 3.566, 15.695], [5.966, 1.968, 15.722], [1.959, 5.985, 15.779], [5.181, 7.608, 15.835], [6.755, 4.345, 15.838], [7.58, 6.745, 15.848], [4.351, 5.212, 15.85], [7.577, 2.763, 17.729], [5.16, 3.563, 17.746], [4.359, 1.179, 17.725], [1.962, 1.97, 17.684], [1.162, 7.587, 17.747], [6.776, 0.379, 17.748], [5.966, 5.978, 17.771], [3.553, 6.794, 17.767], [2.758, 4.372, 17.747], [0.366, 5.165, 17.768], [6.768, 4.368, 19.718], [5.961, 1.975, 19.709], [3.554, 2.768, 19.701], [2.752, 0.385, 19.713], [0.366, 1.18, 19.702], [7.573, 6.782, 19.713], [5.16, 7.588, 19.71], [4.364, 5.169, 19.715], [1.963, 5.984, 19.719], [1.166, 3.562, 19.703], [7.565, 2.776, 21.685], [5.161, 3.571, 21.684], [4.356, 1.177, 21.687], [1.956, 1.987, 21.681], [1.164, 7.584, 21.692], [6.764, 0.371, 21.654], [5.972, 5.974, 21.68], [3.572, 6.778, 21.679], [2.765, 4.381, 21.682], [0.363, 5.175, 21.673], [6.775, 4.354, 23.653], [5.943, 1.977, 23.653], [3.547, 2.816, 23.68], [2.77, 0.383, 23.62], [0.329, 1.162, 23.613], [7.57, 6.77, 23.615], [5.18, 7.618, 23.631], [4.362, 5.153, 23.66], [1.978, 5.947, 23.66], [1.158, 3.61, 23.664]]}, "structure_relaxed_in_r2scan": {"lattice_angstrom": [[8.015, 0.0, 0.0], [0.0, 8.015, 0.0], [2.725, 2.492, 40.205]], "species": ["Cu", "Cu", "Cu", "Cu", "Au", "Au", "Cu", "Au", "Au", "Au", "Cu", "Cu", "Cu", "Cu", "Cu", "Se", "Se", "Se", "Se", "Zn", "Zn", "Zn", "Zn", "Se", "Se", "Se", "Se", "Zn", "Zn", "Zn", "Zn", "Se", "Se", "Se", "Se", "Zn", "Zn", "Zn", "Zn", "Se", "Se", "Se", "Se", "Zn", "Zn", "Zn", "Zn", "Se", "Se", "Se", "Se", "Zn", "Zn", "Zn", "Zn", "Se", "Se", "Se", "Se", "Zn", "Zn", "Zn", "Zn", "Se", "Se", "Se", "Se", "Zn", "Zn", "Zn", "Zn", "Se", "Se", "Se", "Se", "Zn", "Zn", "Zn", "Zn", "Se", "Se", "Se", "Se", "Cu", "Cu", "Au", "Au", "Au", "Au", "Cu", "Au", "Cu", "Cu", "Cu", "Cu", "Cu", "Cu", "Cu", "Cu", "Cu", "Cu", "Cu", "Cu", "Cu", "Cu", "Au", "Cu", "Au", "Cu", "Au", "Cu", "Au", "Cu", "Au", "Cu", "Cu", "Cu", "Cu", "Cu", "Cu", "Cu", "Cu", "Cu", "Cu", "Cu", "Au", "Cu", "Au", "Cu", "Au", "Cu", "Au", "Cu", "Au", "Cu", "Cu", "Cu", "Cu", "Cu", "Cu", "Cu", "Cu", "Cu", "Cu"], "cartesian_positions_angstrom": [[3.269, 3.476, -14.714], [4.844, 0.296, -14.671], [6.473, 5.075, -14.71], [1.633, 6.724, -14.569], [7.219, 7.514, -14.587], [0.906, 4.312, -14.582], [0.046, 1.915, -14.403], [4.031, 5.893, -14.494], [5.668, 2.686, -14.458], [2.432, 1.102, -14.451], [5.884, 6.34, -12.677], [0.718, 0.06, -12.592], [7.274, 3.951, -12.614], [4.502, 4.039, -12.567], [3.605, 7.809, -12.551], [4.015, 1.944, -11.451], [0.011, 2.019, -11.406], [0.005, 6.015, -11.423], [3.982, 5.915, -11.157], [2.026, 2.093, -10.029], [6.007, 1.927, -10.014], [6.084, 6.037, -9.826], [1.888, 6.02, -9.785], [6.032, 3.954, -8.536], [1.992, 0.076, -8.526], [6.02, 0.023, -8.468], [1.999, 3.992, -8.473], [4.041, 4.01, -7.098], [3.99, 8.02, -7.09], [7.995, 3.989, -7.075], [0.016, 0.016, -7.071], [4.008, 6.013, -5.678], [4.008, 2.009, -5.67], [0.001, 6.009, -5.676], [0.001, 2.003, -5.648], [6.011, 2.004, -4.25], [6.011, 6.011, -4.25], [2.004, 2.004, -4.25], [2.004, 6.011, -4.25], [6.011, 4.007, -2.834], [6.011, 8.014, -2.834], [2.004, 4.007, -2.834], [2.004, 8.014, -2.834], [0.0, 8.014, -1.417], [0.0, 4.007, -1.417], [4.007, 8.014, -1.417], [4.007, 4.007, -1.417], [0.0, 2.004, 0.0], [0.0, 6.011, 0.0], [4.007, 2.004, 0.0], [4.007, 6.011, 0.0], [2.004, 6.011, 1.417], [2.004, 2.004, 1.417], [6.011, 6.011, 1.417], [6.011, 2.004, 1.417], [2.004, 8.014, 2.834], [2.004, 4.007, 2.834], [6.011, 8.014, 2.834], [6.011, 4.007, 2.834], [4.007, 4.007, 4.25], [4.007, 8.014, 4.25], [0.0, 4.007, 4.25], [0.0, 0.0, 4.25], [4.013, 6.013, 5.664], [4.01, 2.001, 5.658], [-0.017, 6.006, 5.665], [-0.014, 2.003, 5.657], [1.996, 1.996, 7.055], [1.997, 6.003, 7.06], [6.005, 1.997, 7.085], [6.004, 6.004, 7.105], [1.98, -0.006, 8.461], [2.004, 3.994, 8.461], [6.018, 0.004, 8.512], [5.982, 3.987, 8.512], [3.984, 7.951, 9.876], [0.0, 4.045, 9.877], [3.974, 3.913, 9.941], [0.01, 0.064, 9.943], [3.845, 5.964, 11.275], [0.115, 6.023, 11.289], [3.761, 1.893, 11.352], [0.188, 2.082, 11.35], [5.982, 1.99, 11.904], [5.984, 5.989, 12.272], [1.963, 1.971, 13.695], [3.86, 6.768, 13.799], [5.223, 3.881, 13.805], [6.724, 0.072, 13.801], [4.446, 1.318, 13.805], [0.083, 5.187, 13.806], [7.498, 2.629, 13.815], [1.276, 7.48, 13.913], [2.658, 4.478, 13.934], [2.829, 0.382, 15.667], [0.384, 1.121, 15.677], [3.551, 2.821, 15.68], [1.102, 3.561, 15.675], [5.969, 1.972, 15.702], [1.964, 5.985, 15.757], [5.177, 7.613, 15.818], [6.766, 4.344, 15.824], [7.588, 6.754, 15.829], [4.356, 5.208, 15.84], [7.58, 2.766, 17.723], [5.166, 3.561, 17.749], [4.364, 1.18, 17.717], [1.964, 1.971, 17.686], [1.162, 7.589, 17.739], [6.782, 0.386, 17.74], [5.972, 5.984, 17.758], [3.552, 6.798, 17.766], [2.766, 4.371, 17.733], [0.374, 5.168, 17.76], [6.773, 4.374, 19.732], [5.97, 1.975, 19.728], [3.562, 2.768, 19.718], [2.759, 0.39, 19.726], [0.365, 1.179, 19.721], [7.579, 6.783, 19.728], [5.17, 7.592, 19.719], [4.367, 5.174, 19.726], [1.968, 5.983, 19.733], [1.169, 3.568, 19.71], [7.571, 2.777, 21.722], [5.168, 3.575, 21.716], [4.362, 1.182, 21.728], [1.959, 1.991, 21.71], [1.17, 7.585, 21.732], [6.769, 0.371, 21.693], [5.975, 5.977, 21.709], [3.579, 6.787, 21.706], [2.772, 4.385, 21.712], [0.368, 5.175, 21.708], [6.774, 4.363, 23.705], [5.953, 1.974, 23.709], [3.552, 2.82, 23.724], [2.78, 0.389, 23.672], [0.343, 1.169, 23.668], [7.582, 6.776, 23.678], [5.192, 7.614, 23.691], [4.375, 5.162, 23.705], [1.99, 5.953, 23.705], [1.167, 3.617, 23.714]]}}], "notes_on_the_results": {"notes": ["in cells 1 and 2 the two interfaces together are rich in the semiconductor's anions, as the search could choose among a face's endings and add atoms; a real contact with fewer to draw on could have another barrier", "the chemical potentials given are in the middle of the range that the two crystals allow; the search could add or remove atoms at those, as if from a reservoir, and the interface energy includes what that gained; had the two crystals been their only source, with pure elements left over, the same cells would give about 1.5 J/m², or less if those elements reacted in turn", "the calculated gap is 0.2 to 0.4 eV narrower than the measured one"]}, "run_times": ["structure search with the learned potential PET-MAD, 2 runs (144 to 199 atoms): 918 to 1,132 s each on 16 vCPUs (AMD EPYC).", "r²SCAN relaxation in our DFT code (199 atoms): 229 s on 60 vCPUs (AMD EPYC).", "r²SCAN single point in our DFT code (199 atoms): 1,695 s on 60 vCPUs (AMD EPYC).", "r²SCAN relaxation in our DFT code (144 atoms): 197 s on 16 vCPUs (AMD EPYC).", "r²SCAN single point in our DFT code (144 atoms): 202 s on 60 vCPUs (AMD EPYC)."]}